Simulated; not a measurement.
{"material": "amorphous SiO₂/largely crystalline HfO₂ with an oxide layer of 75% Tc and 25% B", "family": "dipole layers between amorphous silica and largely crystalline hafnia", "design": {"dopant": "B", "codopant": "Tc", "share": 75}, "added_cations_1e14_per_cm2": {"B": 1.81, "Tc": 5.44}, "method": "Learned potentials made this structure. NEP89 quenched the two films, and PET-MAD relaxed them, and then, with every mass set to 25 u, melted the middle of the stack at 5000 K, held it at 3200 K for 4.5 ps, cooled it to 1400 K in 9 ps and then to 100 K, and relaxed it. r²SCAN at 500 eV (PAW, Γ point, dipole correction) then relaxed it for up to 12 steps, towards 0.12 eV/Å. Atoms tagged 0 stayed where the potentials put them, and those tagged 2 moved as one body. The undoped stacks' and crystalline oxides' values were calculated beforehand in the DFT code, with the same PAW files. A threshold shift is the vacuum step of a blank, which is the same stack with a layer of HfO₂, less this stack's. In trials with Tc alone, no chain of bonds joined the silica to the hafnia in 8 of 11 cells. The shift of such a cell is that of two separate faces with the oxide between them, and not of a bonded gate stack.", "check_against_measurements": "This method missed its check: for six elements, differences between mean shifts were 0.32 V off, where 0.25 was allowed and predicting no change gives 0.44. That supports a large change's direction, and not its size. The other quantities are unchecked. No measured shift was compared for B. No measured shift was compared for Tc.", "limits": "There is no silicon channel, gate metal or fixed charge, and the layer was put at the interface by hand. The potentials have no explicit long-range electrostatics. PET-MAD's energies favour large dipoles more than r²SCAN's do, so it probably exaggerates differences between layers. The slab's free faces can set its gap. The melt's height is fixed by an assumed volume for each oxide, which the added thickness mostly repeats.", "note": "This is one small glass. Its step scatters from glass to glass by 0.6 to 1.2 V, depending on the layer, so only the mean of many is a prediction. A state's shares are as the DFT code divides it among the atoms, and another division would give other shares.", "zero_of_the_shifts": "The blank only adds HfO₂ to HfO₂, which should shift nothing, yet its vacuum step lies 0.26 ± 0.05 V from that of the stack with no layer, for an unknown cause. So the zero of these shifts is unsure by about that much, and those from the blank were mostly more negative than the measured ones.", "left_out_of_the_mean_because": "the gap was under 0.2 eV", "r2SCAN": {"vacuum_step_hafnia_less_silica_eV": 1.422, "slab_gap_eV": 0.014, "highest_filled_state_shares": {"O": 0.95, "Si": 0.0, "Hf": 0.04, "Tc": 0.01, "B": 0.0}, "lowest_empty_state_shares": {"O": 0.47, "Si": 0.01, "Hf": 0.0, "Tc": 0.52, "B": 0.0}, "threshold_shift_V": -2.972, "largest_force_left_eV_per_angstrom": 0.286, "dopants": {"B": {"effective_coordination_number": 2.37, "oxygen_bond_angstrom": 1.312, "share_of_its_oxygens_on_Si": 0.0, "share_of_its_oxygens_on_Hf": 0.8}, "Tc": {"effective_coordination_number": 3.71, "oxygen_bond_angstrom": 1.713, "share_of_its_oxygens_on_Si": 0.25, "share_of_its_oxygens_on_Hf": 0.12}}, "Si_O_Si_bridges": 45, "oxygens_on_one_Si": 6, "O_O_bonds": 0}, "structure_from_the_learned_potentials": {"cell_angstrom": [10.5, 10.5, 32.0], "elements": "O O Si O O O O O O O Si O O O Si Si O O Si Si O O Si Si O O Si O Si Si O Si Si Si Si Si O Si Si O Si O Si O O O O O Si O O O O O O Si O O O O O O O Si O O Si O O O O O Hf O O Hf O O O O O Hf Hf Hf O Hf O O O O Hf O O O Hf O O Hf Hf O O O O O O O Hf O O O Hf Hf Hf O O O O O O O O Hf O O O Hf Hf Hf O Hf O Hf O O Hf O O O O Hf Hf Hf O O O O O O O O O O Tc Tc Tc O Tc O O Tc O O O O O O O B O Tc O O O O B O", "tags": "01011101001011010000100101111100011100000000010100001111011111011111100021121221221111222221221111221121121221112112212122112112122221121122122111111111111111111111111111111111", "positions_angstrom": [[8.918, 8.432, 8.601], [3.126, 0.033, 12.465], [9.775, 1.052, 7.367], [7.875, 10.13, 10.411], [9.84, 8.242, 10.954], [5.508, 0.676, 11.271], [4.837, 8.443, 8.199], [10.085, 6.529, 12.911], [6.283, 1.078, 8.815], [0.777, 1.049, 6.78], [5.809, 7.422, 11.394], [5.702, 6.305, 5.771], [0.781, 0.181, 11.138], [4.923, 6.734, 10.213], [7.134, 6.383, 6.643], [2.826, 5.153, 15.601], [3.78, 4.45, 5.516], [2.109, 9.531, 5.655], [1.842, 8.138, 6.497], [5.511, 2.351, 8.169], [3.673, 5.126, 17.005], [2.535, 3.349, 7.47], [4.111, 5.93, 6.167], [8.773, 3.33, 10.599], [6.579, 3.515, 7.947], [1.233, 8.659, 12.715], [0.476, 1.396, 10.138], [3.585, 4.842, 12.099], [0.42, 7.514, 11.906], [8.476, 8.622, 10.155], [4.159, 5.885, 7.79], [8.142, 3.76, 7.669], [2.794, 3.078, 9.039], [1.522, 10.237, 12.498], [2.112, 5.034, 11.403], [9.955, 4.921, 12.764], [8.94, 2.442, 7.068], [2.239, 0.499, 6.353], [9.228, 8.556, 7.011], [8.087, 7.658, 6.241], [5.133, 6.892, 8.634], [8.111, 5.044, 6.644], [3.501, 2.99, 6.205], [4.367, 2.756, 9.238], [4.866, 2.257, 6.695], [10.187, 2.588, 10.877], [2.849, 6.98, 5.848], [5.859, 4.105, 13.645], [3.508, 9.333, 8.528], [3.264, 0.193, 7.635], [6.653, 6.576, 8.185], [2.259, 8.384, 8.066], [7.296, 7.676, 10.804], [0.964, 4.388, 12.409], [0.796, 0.585, 13.686], [4.321, 10.087, 11.449], [0.204, 7.961, 6.553], [2.275, 4.329, 9.96], [7.563, 2.267, 10.794], [5.717, 6.388, 12.63], [5.077, 8.749, 11.947], [1.579, 6.164, 15.843], [8.663, 4.085, 9.18], [6.838, 0.881, 10.342], [3.537, 9.757, 10.069], [1.564, 6.567, 11.189], [4.727, 5.239, 13.173], [1.897, 1.84, 9.547], [8.809, 4.547, 11.672], [9.102, 10.183, 6.758], [2.8, 1.732, 5.423], [9.939, 0.973, 8.987], [10.364, 7.968, 26.151], [5.113, 10.366, 22.912], [8.652, 5.1, 22.917], [6.863, 2.72, 26.153], [1.663, 5.155, 22.919], [1.616, 4.013, 26.525], [3.364, 1.245, 24.764], [3.339, 2.292, 20.913], [10.362, 9.219, 24.567], [3.364, 2.718, 26.151], [4.991, 1.091, 21.25], [10.324, 8.957, 22.363], [3.339, 7.837, 17.938], [8.643, 6.266, 21.236], [8.614, 1.574, 26.577], [3.364, 6.496, 24.765], [6.865, 6.495, 24.765], [8.612, 9.263, 26.525], [8.614, 5.382, 25.052], [8.52, 10.354, 22.669], [10.365, 6.497, 24.761], [1.613, 1.572, 26.575], [1.684, 1.117, 21.395], [2.267, 3.646, 15.365], [0.037, 10.377, 20.949], [10.452, 3.704, 22.457], [3.364, 7.969, 26.152], [5.113, 1.572, 26.577], [1.634, 10.348, 22.976], [8.571, 2.846, 19.326], [10.363, 1.246, 24.765], [3.285, 10.291, 20.968], [6.436, 9.245, 18.409], [5.114, 6.822, 26.577], [5.134, 6.304, 21.314], [6.863, 9.218, 24.569], [10.363, 3.97, 24.571], [0.128, 2.348, 20.869], [6.886, 8.878, 22.444], [8.878, 1.262, 20.937], [6.865, 7.968, 26.152], [1.592, 7.844, 22.646], [8.63, 7.804, 22.718], [5.11, 4.013, 26.526], [8.61, 4.015, 26.527], [3.401, 7.499, 20.911], [6.864, 1.246, 24.765], [3.355, 5.06, 20.928], [8.616, 6.822, 26.577], [5.114, 0.132, 25.052], [5.132, 7.803, 22.737], [1.673, 2.578, 22.842], [3.363, 3.969, 24.567], [3.377, 3.731, 22.434], [6.894, 3.518, 22.462], [1.612, 0.133, 25.05], [5.041, 5.11, 22.959], [5.113, 5.383, 25.053], [5.113, 9.263, 26.525], [8.612, 0.134, 25.052], [6.863, 3.968, 24.569], [8.227, 10.353, 19.557], [3.37, 8.912, 22.419], [1.612, 9.263, 26.523], [6.21, 9.839, 20.7], [8.606, 5.37, 19.154], [3.364, 9.217, 24.568], [10.364, 2.719, 26.153], [1.619, 6.363, 21.231], [1.613, 5.383, 25.053], [1.612, 6.822, 26.577], [6.848, 1.898, 21.101], [2.159, 0.752, 15.948], [8.737, 2.593, 22.566], [10.323, 7.512, 20.868], [6.785, 4.892, 21.069], [2.072, 2.453, 18.066], [7.314, 3.48, 16.013], [9.054, 9.625, 14.76], [9.251, 4.294, 14.116], [2.692, 2.226, 16.528], [5.681, 0.144, 17.533], [4.491, 6.661, 17.659], [3.846, 5.67, 14.473], [7.45, 4.391, 14.633], [10.464, 5.052, 21.018], [8.531, 1.581, 13.642], [0.356, 6.02, 17.277], [5.543, 7.226, 16.489], [4.545, 9.973, 16.492], [5.054, 1.032, 18.884], [5.07, 2.577, 22.714], [6.89, 0.935, 16.678], [6.926, 7.398, 20.957], [4.385, 2.184, 16.584], [7.042, 9.802, 19.611], [9.875, 1.436, 16.022], [9.649, 0.68, 14.544], [9.758, 7.266, 17.133], [5.341, 6.25, 19.074], [10.147, 4.522, 17.014], [7.331, 5.995, 15.054], [8.574, 4.096, 19.227], [1.228, 6.075, 18.748]]}, "structure_after_r2SCAN": {"cell_angstrom": [10.5, 10.5, 32.0], "elements": "O O Si O O O O O O O Si O O O Si Si O O Si Si O O Si Si O O Si O Si Si O Si Si Si Si Si O Si Si O Si O Si O O O O O Si O O O O O O Si O O O O O O O Si O O Si O O O O O Hf O O Hf O O O O O Hf Hf Hf O Hf O O O O Hf O O O Hf O O Hf Hf O O O O O O O Hf O O O Hf Hf Hf O O O O O O O O Hf O O O Hf Hf Hf O Hf O Hf O O Hf O O O O Hf Hf Hf O O O O O O O O O O Tc Tc Tc O Tc O O Tc O O O O O O O B O Tc O O O O B O", "tags": "01011101001011010000100101111100011100000000010100001111011111011111100021121221221111222221221111221121121221112112212122112112122221121122122111111111111111111111111111111111", "positions_angstrom": [[8.918, 8.432, 8.601], [3.189, 0.018, 12.458], [9.775, 1.052, 7.367], [7.898, 10.129, 10.395], [9.885, 8.251, 10.935], [5.541, 0.662, 11.263], [4.837, 8.443, 8.199], [10.112, 6.544, 12.889], [6.283, 1.078, 8.815], [0.777, 1.049, 6.78], [5.853, 7.395, 11.381], [5.702, 6.305, 5.771], [0.81, 0.236, 11.195], [4.944, 6.714, 10.207], [7.134, 6.383, 6.643], [3.573, 5.331, 16.069], [3.78, 4.45, 5.516], [2.109, 9.531, 5.655], [1.842, 8.138, 6.497], [5.511, 2.351, 8.169], [4.826, 5.288, 17.144], [2.535, 3.349, 7.47], [4.111, 5.93, 6.167], [8.787, 3.344, 10.611], [6.579, 3.515, 7.947], [1.258, 8.68, 12.704], [0.481, 1.4, 10.148], [3.598, 4.917, 12.274], [0.463, 7.523, 11.905], [8.508, 8.622, 10.162], [4.159, 5.885, 7.79], [8.142, 3.76, 7.669], [2.794, 3.078, 9.039], [1.585, 10.254, 12.534], [2.172, 5.044, 11.476], [9.988, 4.933, 12.777], [8.94, 2.442, 7.068], [2.239, 0.499, 6.353], [9.228, 8.556, 7.011], [8.087, 7.658, 6.241], [5.133, 6.892, 8.634], [8.111, 5.044, 6.644], [3.501, 2.99, 6.205], [4.367, 2.756, 9.238], [4.866, 2.257, 6.695], [10.208, 2.614, 10.855], [2.849, 6.98, 5.848], [5.928, 4.11, 13.712], [3.508, 9.333, 8.528], [3.264, 0.193, 7.635], [6.653, 6.576, 8.185], [2.259, 8.384, 8.066], [7.331, 7.663, 10.772], [0.985, 4.39, 12.417], [0.999, 0.602, 13.782], [4.362, 10.066, 11.441], [0.204, 7.961, 6.553], [2.366, 4.308, 10.036], [7.589, 2.262, 10.794], [5.815, 6.357, 12.596], [5.116, 8.724, 11.91], [2.394, 6.24, 16.642], [8.663, 4.085, 9.18], [6.862, 0.88, 10.34], [3.556, 9.757, 10.062], [1.612, 6.57, 11.201], [4.82, 5.288, 13.287], [1.884, 1.841, 9.509], [8.83, 4.548, 11.689], [9.102, 10.183, 6.758], [2.8, 1.732, 5.423], [9.939, 0.973, 8.987], [11.734, 7.686, 26.683], [6.502, 10.09, 23.425], [9.994, 4.831, 23.459], [8.234, 2.438, 26.685], [3.021, 4.871, 23.431], [2.987, 3.732, 27.057], [4.734, 0.963, 25.296], [4.691, 2.051, 21.443], [11.732, 8.938, 25.099], [4.734, 2.437, 26.683], [6.364, 0.866, 21.8], [11.694, 8.7, 22.917], [4.6, 7.738, 18.647], [9.988, 6.056, 21.837], [9.984, 1.293, 27.109], [4.734, 6.214, 25.297], [8.235, 6.213, 25.297], [9.982, 8.982, 27.057], [9.984, 5.101, 25.584], [9.872, 10.092, 23.163], [11.735, 6.216, 25.293], [2.983, 1.291, 27.107], [3.044, 0.854, 21.934], [3.122, 3.77, 15.858], [1.4, 10.114, 21.495], [11.811, 3.432, 23.006], [4.734, 7.687, 26.684], [6.483, 1.291, 27.109], [3.002, 10.06, 23.495], [9.956, 2.664, 19.842], [11.733, 0.964, 25.297], [4.663, 10.039, 21.502], [7.723, 9.288, 18.827], [6.484, 6.541, 27.109], [6.511, 6.05, 21.804], [8.233, 8.937, 25.101], [11.733, 3.688, 25.103], [1.482, 2.09, 21.405], [8.218, 8.648, 22.955], [10.24, 0.998, 21.496], [8.235, 7.686, 26.684], [2.957, 7.563, 23.172], [9.964, 7.545, 23.27], [6.48, 3.732, 27.058], [9.98, 3.733, 27.059], [4.755, 7.24, 21.42], [8.234, 0.964, 25.297], [4.709, 4.809, 21.454], [9.986, 6.541, 27.109], [6.484, -0.149, 25.584], [6.494, 7.53, 23.229], [3.034, 2.296, 23.377], [4.734, 3.687, 25.099], [4.733, 3.469, 22.977], [8.261, 3.292, 22.977], [2.982, -0.148, 25.582], [6.452, 4.837, 23.434], [6.484, 5.102, 25.585], [6.483, 8.981, 27.057], [9.982, -0.148, 25.584], [8.233, 3.686, 25.101], [9.588, 10.18, 20.031], [4.729, 8.646, 22.958], [2.982, 8.982, 27.055], [7.563, 9.638, 21.167], [10.166, 5.176, 19.541], [4.734, 8.936, 25.1], [11.734, 2.437, 26.685], [2.955, 6.101, 21.761], [2.983, 5.102, 25.585], [2.982, 6.541, 27.109], [8.214, 1.685, 21.606], [2.882, 0.88, 16.055], [10.092, 2.328, 23.114], [11.668, 7.275, 21.419], [8.236, 4.662, 21.528], [2.903, 2.305, 18.402], [7.362, 3.668, 16.122], [9.548, 9.697, 15.35], [9.313, 4.324, 14.144], [3.498, 2.229, 16.841], [6.803, 0.117, 18.026], [5.689, 6.581, 18.153], [4.148, 5.86, 14.639], [7.521, 4.482, 14.682], [11.772, 4.804, 21.567], [8.766, 1.488, 14.024], [1.162, 5.783, 18.094], [6.812, 7.307, 17.152], [5.533, 9.931, 17.166], [6.305, 1.056, 19.372], [6.437, 2.317, 23.25], [7.825, 0.956, 16.982], [8.278, 7.18, 21.44], [5.177, 2.111, 16.909], [8.379, 9.685, 20.071], [10.461, 1.667, 16.211], [10.012, 0.739, 14.895], [10.68, 7.13, 17.91], [6.487, 5.903, 19.499], [11.202, 4.326, 17.345], [7.387, 6.126, 14.905], [10.04, 3.892, 19.71], [2.356, 5.749, 19.344]]}, "run_times": ["melt and quench of 2 cells with the learned potential PET-MAD, 64 runs (176 atoms): 3,810 to 7,221 s each on 4 vCPUs (AMD EPYC).", "r²SCAN relaxation, 127 runs (176 atoms): 197 to 989 s each on 16 vCPUs (AMD EPYC, Intel Xeon).", "HSE06 single point, 3 runs (176 atoms): 1,290 to 1,454 s each on 16 vCPUs (AMD EPYC, Intel Xeon)."]}